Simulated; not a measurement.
{"formula": "SrMnIrAs2", "space_group": "I-4m2", "property": "Bader charges", "method": {"name": "r²SCAN, with Bader's analysis of the density", "program": "our DFT code", "known_error": "In our tests on over 100 crystals, our DFT code's and VASP's mean charges of an element differed by 0.01 e in the median, and by about 0.3 e at most, in perchlorates, where our DFT code's match a calculation with all the electrons."}, "notes": ["A Bader charge is not an oxidation state: in a salt it's usually smaller, and in an alloy it also counts how the atoms share the space.", "Our own script averages the atoms' charges, and gives any maximum of the density on a bond between two like atoms of a non-metal or metalloid to those atoms.", "Electrons between the atoms, as in an electride, count as an atom's unless the density has a maximum there.", "The values leave out spin–orbit coupling.", "The remaining notes are on the crystal's structure and ground state.", "r²SCAN can give a metal moments that are too large, or that the real one lacks, and can choose the wrong order."], "caution": "The crystal's structure or ground state is in some doubt; see the notes after the results.", "values": {"mean_charges_e": {"Sr": 1.43, "Mn": 0.85, "Ir": -0.77, "As": -0.76}, "mean_basin_volumes_Å3": {"Sr": 18.9, "Mn": 11.8, "Ir": 22.6, "As": 23.7}}, "structure": {"cell": {"a": 4.012, "c": 12.526}, "sites": [["Sr", "2a", 0, 0, 0], ["Mn", "2c", 0, 0.5, 0.25], ["Ir", "2d", 0, 0.5, 0.75], ["As", "4e", 0, 0, 0.368]], "relaxed_in": "r²SCAN", "starting_structure": "a calculated one from the Open Quantum Materials Database"}, "ground_state": {"method": "r²SCAN", "program": "our DFT code", "energy_above_hull_meV_per_atom": 98, "magnetic_order": "antiferromagnetic"}, "notes_on_the_results": {"notes": ["The remaining notes are on the crystal's structure and ground state.", "In its magnetic order, a distortion shifts atoms by up to 0.02 Å, which is averaged out in the structure that is given."]}, "run_times": {"this_property": ["Our DFT code, r²SCAN single point with Bader charges (10 atoms, 480 k-points, spin-polarised): 33 s on 16 vCPUs (AMD EPYC)."]}}